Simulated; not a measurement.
{"material": "β-Al₀.₅In₀.₂₅Ga₁.₂₅O₃/β-Al₀.₂₅Ga₁.₇₅O₃ on β-Ga₂O₃(−201)", "family": "junctions of β-Ga₂O₃'s alloys", "design": {"substrate": "beta-Ga2O3", "face": "-201", "first": "beta-Al0.5In0.25Ga1.25O3", "second": "beta-Al0.25Ga1.75O3"}, "junction": "β-Al₀.₅In₀.₂₅Ga₁.₂₅O₃/β-Al₀.₂₅Ga₁.₇₅O₃ on β-Ga₂O₃(−201)", "structure": "β-gallia", "substrate": "β-Ga₂O₃", "face": "(−201)", "method": {"program": "dft", "version": "0.2.0 for most permittivities and relaxations of superlattices", "settings": "PAW at 520 eV. Each layer is relaxed in r²SCAN as a strained bulk crystal. Its band edges are those of a dielectric-dependent hybrid, which is PBE0 with its share of exact exchange set once to the inverse of the layer's electronic permittivity in r²SCAN. r²SCAN adds the shifts from a finer k-mesh and from spin–orbit coupling. The potentials at the atoms of an r²SCAN superlattice line up the two layers, whose middles are held while the interfaces relax, and the barriers are the mean of its two interfaces'."}, "check_against_measurements": {"summary": "The barrier for electrons was compared with 10 measured junctions of β-(Al,Ga)₂O₃ on β-Ga₂O₃ (Bhuiyan et al., 2020, 2021 and 2023; Wakabayashi et al., 2018), each a valence offset from photoemission plus measured gaps, with up to 52% Al, which was rounded to eighths. Its mean error was 0.07 eV in a value and 0.12 eV in a change between two junctions, but nine of the ten come from one laboratory and are uncertain by 0.15 to 0.2 eV, and four are on (100), which isn't offered here since its calculated value depends by up to 0.2 eV on where the alloy's cell is cut. The barrier for holes, on which the type of alignment rests, failed its check, and the face's effect, alloys with In or more Al, other substrates and the gaps are unchecked.", "properties": {"barrier for electrons": {"bar": "met", "least_change_taken_as_resolved": "0.2 eV"}}, "failed": {"barrier for holes": "an error in a change of 0.133 eV, against a bar of 0.06 and 0.125 for predicting no change"}}, "warnings": "An alloy is one small ordered cell, the interfaces are undoped, and the atoms don't vibrate. Whether a layer could be grown, or would relax its strain, separate or take another structure, is untested.", "definitions": "The barrier for electrons is the second layer's conduction edge less the first's, and that for holes is the first's valence edge less the second's. Of the four methods, the last is the result, and the only one that the check against measurements speaks of. The substrate only sets the lattice in the plane. Strain is positive under tension, against a lattice that in an alloy is interpolated linearly between calculated ones.", "barriers_from_the_first_layer_into_the_second_eV": {"r²SCAN": {"electrons": -0.107, "holes": 0.195}, "HSE06": {"electrons": -0.076, "holes": 0.199}, "dielectric-dependent hybrid": {"electrons": -0.096, "holes": 0.16}, "that hybrid with spin–orbit coupling": {"electrons": -0.096, "holes": 0.16}}, "calculated_alignment": "between straddling and staggered, as one barrier is under 0.1 eV", "layers": [{"material": "β-Al₀.₅In₀.₂₅Ga₁.₂₅O₃", "is_an_ordered_model_of_an_alloy": true, "strains_along_the_cell_vectors_in_the_plane_percent": [-0.81, -0.49], "principal_strains_in_the_plane_percent": [-0.81, -0.49], "strain_along_the_growth_percent": 0.56, "mean_bonds_A": {"In–O": 2.13, "Al–O": 1.953, "Ga–O": 1.993, "Ga–O in tetrahedra": 1.844}, "electronic_permittivity_r2scan": 3.59, "share_of_exact_exchange": 0.278, "orbitals_of_the_edges_r2scan": {"valence": {"O 2p": 0.983, "Ga 3d": 0.01}, "conduction": {"O 2s": 0.295, "O 2p": 0.065, "In 5s": 0.135, "Al 3s": 0.076, "Ga 4s": 0.415, "Ga 4p": 0.009}}, "gap_eV": {"r²SCAN": 3.067, "HSE06": 4.171, "dielectric-dependent hybrid": 5.182, "that hybrid with spin–orbit coupling": 5.183}, "structure_before_relaxing_A": {"symbols": ["O", "O", "O", "O", "O", "O", "O", "O", "O", "O", "O", "O", "In", "Al", "Ga", "Al", "Ga", "Ga", "Ga", "Ga"], "cell": [[14.736743, 0.0, 0.0], [0.0, 3.039, 0.0], [3.447411, 0.0, 4.710045]], "positions": [[3.297545, 0.0, 1.02208], [10.665917, 1.5195, 1.02208], [13.063611, 0.0, 1.03621], [5.695239, 1.5195, 1.03621], [8.222989, 0.0, 1.248162], [15.59136, 1.5195, 1.248162], [9.961166, 0.0, 3.461883], [2.592794, 1.5195, 3.461883], [5.120543, 0.0, 3.673835], [12.488915, 1.5195, 3.673835], [14.88661, 0.0, 3.687966], [7.518238, 1.5195, 3.687966], [5.031177, 0.0, 0.02826], [12.399549, 1.5195, 0.02826], [13.152977, 0.0, 4.681785], [5.784605, 1.5195, 4.681785], [14.73769, 0.0, 1.813368], [7.369318, 1.5195, 1.813368], [3.446465, 0.0, 2.896678], [10.814836, 1.5195, 2.896678]]}, "structure_after_relaxing_A": {"symbols": ["O", "O", "O", "O", "O", "O", "O", "O", "O", "O", "O", "O", "In", "Al", "Ga", "Al", "Ga", "Ga", "Ga", "Ga"], "cell": [[14.736743, 0.0, 0.0], [0.0, 3.039, 0.0], [3.454112, 0.0, 4.717903]], "positions": [[3.11031, 0.0, 1.056234], [10.776393, 1.5195, 0.9615], [13.049876, -0.0, 0.972454], [5.741629, 1.5195, 1.210007], [8.310127, 0.0, 1.256267], [15.54212, 1.5195, 1.235841], [10.129218, -0.0, 3.386073], [2.533009, 1.5195, 3.507521], [5.002428, 0.0, 3.795764], [12.593011, 1.5195, 3.669541], [14.956164, -0.0, 3.687212], [7.335273, 1.5195, 3.676792], [5.019824, -0.0, 0.00072], [12.425003, 1.5195, -0.020959], [13.24002, -0.0, 4.690929], [5.64737, 1.5195, 4.727805], [14.694509, -0.0, 1.818486], [7.435745, 1.5195, 1.824459], [3.382413, 0.0, 2.915677], [10.984115, 1.5195, 2.80671]]}}, {"material": "β-Al₀.₂₅Ga₁.₇₅O₃", "is_an_ordered_model_of_an_alloy": true, "strains_along_the_cell_vectors_in_the_plane_percent": [0.47, 0.53], "principal_strains_in_the_plane_percent": [0.47, 0.53], "strain_along_the_growth_percent": -0.39, "mean_bonds_A": {"Al–O": 1.949, "Ga–O": 1.999, "Ga–O in tetrahedra": 1.846}, "electronic_permittivity_r2scan": 3.67, "share_of_exact_exchange": 0.272, "orbitals_of_the_edges_r2scan": {"valence": {"O 2p": 0.984, "Ga 3d": 0.011}, "conduction": {"O 2s": 0.313, "O 2p": 0.026, "Al 3s": 0.04, "Ga 4s": 0.609, "Ga 4p": 0.011}}, "gap_eV": {"r²SCAN": 3.155, "HSE06": 4.294, "dielectric-dependent hybrid": 5.246, "that hybrid with spin–orbit coupling": 5.247}, "structure_before_relaxing_A": {"symbols": ["O", "O", "O", "O", "O", "O", "O", "O", "O", "O", "O", "O", "Al", "Ga", "Ga", "Ga", "Ga", "Ga", "Ga", "Ga"], "cell": [[14.736743, 0.0, 0.0], [0.0, 3.039, 0.0], [3.402257, 0.0, 4.657351]], "positions": [[3.287746, 0.0, 1.010645], [10.656118, 1.5195, 1.010645], [13.053677, 0.0, 1.024617], [5.685306, 1.5195, 1.024617], [8.211023, 0.0, 1.234198], [15.579395, 1.5195, 1.234198], [9.927978, 0.0, 3.423153], [2.559606, 1.5195, 3.423153], [5.085323, 0.0, 3.632734], [12.453695, 1.5195, 3.632734], [14.851254, 0.0, 3.646706], [7.482883, 1.5195, 3.646706], [5.030906, 0.0, 0.027944], [12.399278, 1.5195, 0.027944], [13.108094, 0.0, 4.629407], [5.739723, 1.5195, 4.629407], [14.720306, 0.0, 1.79308], [7.351934, 1.5195, 1.79308], [3.418695, 0.0, 2.864271], [10.787067, 1.5195, 2.864271]]}, "structure_after_relaxing_A": {"symbols": ["O", "O", "O", "O", "O", "O", "O", "O", "O", "O", "O", "O", "Al", "Ga", "Ga", "Ga", "Ga", "Ga", "Ga", "Ga"], "cell": [[14.736743, 0.0, 0.0], [0.0, 3.039, 0.0], [3.432962, 0.0, 4.652883]], "positions": [[3.368711, 0.0, 0.991434], [10.654506, 1.5195, 1.024085], [13.08203, 0.0, 1.016661], [5.683119, 1.5195, 0.95898], [8.193188, -0.0, 1.232656], [15.615507, 1.5195, 1.220274], [9.892253, -0.0, 3.465422], [2.59702, 1.5195, 3.422], [5.134823, 0.0, 3.61963], [12.437249, 1.5195, 3.636368], [14.863628, -0.0, 3.646356], [7.541167, 1.5195, 3.656634], [5.032664, 0.0, 0.010195], [12.402279, 1.5195, 0.020639], [13.109894, -0.0, 4.644942], [5.801501, 1.5195, 4.635885], [14.74413, 0.0, 1.785835], [7.320147, 1.5195, 1.794078], [3.464988, 0.0, 2.856293], [10.758251, 1.5195, 2.89046]]}}], "superlattice": {"thicknesses_A": {"β-Al₀.₂₅Ga₁.₇₅O₃": 14.0, "β-Al₀.₅In₀.₂₅Ga₁.₂₅O₃": 14.2}, "atoms_held": [1, 4, 7, 10, 13, 16, 19, 22, 25, 28, 31, 34, 37, 40, 43, 46, 49, 52, 55, 58, 61, 64, 67, 70, 73, 76, 79, 82, 85, 88, 91, 94, 97, 100, 103, 106, 109, 112, 115, 118], "structure_before_relaxing_A": {"symbols": ["O", "O", "O", "O", "O", "O", "O", "O", "O", "O", "O", "O", "O", "O", "O", "O", "O", "O", "O", "O", "O", "O", "O", "O", "O", "O", "O", "O", "O", "O", "O", "O", "O", "O", "O", "O", "Al", "Al", "Al", "Ga", "Ga", "Ga", "Ga", "Ga", "Ga", "Ga", "Ga", "Ga", "Ga", "Ga", "Ga", "Ga", "Ga", "Ga", "Ga", "Ga", "Ga", "Ga", "Ga", "Ga", "O", "O", "O", "O", "O", "O", "O", "O", "O", "O", "O", "O", "O", "O", "O", "O", "O", "O", "O", "O", "O", "O", "O", "O", "O", "O", "O", "O", "O", "O", "O", "O", "O", "O", "O", "O", "In", "In", "In", "Al", "Al", "Al", "Ga", "Ga", "Ga", "Al", "Al", "Al", "Ga", "Ga", "Ga", "Ga", "Ga", "Ga", "Ga", "Ga", "Ga", "Ga", "Ga", "Ga"], "cell": [[14.736743, 0.0, 0.0], [0.0, 3.039, 0.0], [5.924479, 0.0, 28.112358]], "positions": [[3.368711, 0.0, 0.991434], [6.801673, 0.0, 5.644317], [10.234635, 0.0, 10.2972], [10.654506, 1.5195, 1.024085], [14.087468, 1.5195, 5.676968], [2.783687, 1.5195, 10.329851], [13.08203, 0.0, 1.016661], [1.778249, 0.0, 5.669544], [5.211211, 0.0, 10.322427], [5.683119, 1.5195, 0.95898], [9.116081, 1.5195, 5.611863], [12.549043, 1.5195, 10.264746], [8.193188, 0.0, 1.232656], [11.62615, 0.0, 5.885539], [15.059112, 0.0, 10.538422], [0.878764, 1.5195, 1.220274], [4.311726, 1.5195, 5.873157], [7.744688, 1.5195, 10.52604], [9.892253, 0.0, 3.465422], [13.325215, 0.0, 8.118305], [16.758177, 0.0, 12.771188], [2.59702, 1.5195, 3.422], [6.029982, 1.5195, 8.074883], [9.462944, 1.5195, 12.727766], [5.134823, 0.0, 3.61963], [8.567785, 0.0, 8.272513], [12.000747, 0.0, 12.925396], [12.437249, 1.5195, 3.636368], [15.870211, 1.5195, 8.289251], [4.56643, 1.5195, 12.942134], [14.863628, 0.0, 3.646356], [3.559847, 0.0, 8.299239], [6.992809, 0.0, 12.952122], [7.541167, 1.5195, 3.656634], [10.974129, 1.5195, 8.309517], [14.407091, 1.5195, 12.9624], [5.032664, 0.0, 0.010195], [8.465626, 0.0, 4.663078], [11.898588, 0.0, 9.315961], [12.402279, 1.5195, 0.020639], [1.098498, 1.5195, 4.673522], [4.53146, 1.5195, 9.326405], [13.109894, 0.0, 4.644942], [16.542856, 0.0, 9.297825], [5.239075, 0.0, 13.950708], [5.801501, 1.5195, 4.635885], [9.234463, 1.5195, 9.288768], [12.667425, 1.5195, 13.941651], [14.74413, 0.0, 1.785835], [3.440349, 0.0, 6.438718], [6.873311, 0.0, 11.091601], [7.320147, 1.5195, 1.794078], [10.753109, 1.5195, 6.446961], [14.186071, 1.5195, 11.099844], [3.464988, 0.0, 2.856293], [6.89795, 0.0, 7.509176], [10.330912, 0.0, 12.162059], [10.758251, 1.5195, 2.89046], [14.191213, 1.5195, 7.543343], [2.887432, 1.5195, 12.196226], [13.409196, 0.0, 15.014883], [16.863308, 0.0, 19.732786], [5.580677, 0.0, 24.450689], [6.338536, 1.5195, 14.920149], [9.792648, 1.5195, 19.638052], [13.24676, 1.5195, 24.355955], [8.612019, 0.0, 14.931103], [12.066131, 0.0, 19.649006], [15.520243, 0.0, 24.366909], [16.040515, 1.5195, 15.168656], [4.757884, 1.5195, 19.886559], [8.211996, 1.5195, 24.604462], [3.87227, 0.0, 15.214916], [7.326382, 0.0, 19.932819], [10.780494, 0.0, 24.650722], [11.104263, 1.5195, 15.19449], [14.558375, 1.5195, 19.912393], [18.012487, 1.5195, 24.630296], [5.691361, 0.0, 17.344722], [9.145473, 0.0, 22.062625], [12.599585, 0.0, 26.780528], [12.831895, 1.5195, 17.46617], [16.286007, 1.5195, 22.184073], [19.740119, 1.5195, 26.901976], [15.301314, 0.0, 17.754413], [18.755426, 0.0, 22.472316], [7.472795, 0.0, 27.190219], [8.155154, 1.5195, 17.62819], [11.609266, 1.5195, 22.346093], [15.063378, 1.5195, 27.063996], [10.518307, 0.0, 17.645861], [13.972419, 0.0, 22.363764], [17.426531, 0.0, 27.081667], [17.634159, 1.5195, 17.635441], [6.351528, 1.5195, 22.353344], [9.80564, 1.5195, 27.071247], [15.31871, 0.0, 13.959369], [4.036079, 0.0, 18.677272], [7.490191, 0.0, 23.395175], [7.987146, 1.5195, 13.93769], [11.441258, 1.5195, 18.655593], [14.89537, 1.5195, 23.373496], [8.802163, 0.0, 18.649578], [12.256275, 0.0, 23.367481], [15.710387, 0.0, 28.085384], [15.946256, 1.5195, 18.686454], [19.400368, 1.5195, 23.404357], [2.193258, 1.5195, 0.009902], [10.256652, 0.0, 15.777135], [13.710764, 0.0, 20.495038], [17.164876, 0.0, 25.212941], [17.734631, 1.5195, 15.783108], [6.452, 1.5195, 20.501011], [9.906112, 1.5195, 25.218914], [13.681299, 0.0, 16.874326], [17.135411, 0.0, 21.592229], [5.85278, 0.0, 26.310132], [6.546258, 1.5195, 16.765359], [10.00037, 1.5195, 21.483262], [13.454482, 1.5195, 26.201165]]}, "structure_after_relaxing_A": {"symbols": ["O", "O", "O", "O", "O", "O", "O", "O", "O", "O", "O", "O", "O", "O", "O", "O", "O", "O", "O", "O", "O", "O", "O", "O", "O", "O", "O", "O", "O", "O", "O", "O", "O", "O", "O", "O", "Al", "Al", "Al", "Ga", "Ga", "Ga", "Ga", "Ga", "Ga", "Ga", "Ga", "Ga", "Ga", "Ga", "Ga", "Ga", "Ga", "Ga", "Ga", "Ga", "Ga", "Ga", "Ga", "Ga", "O", "O", "O", "O", "O", "O", "O", "O", "O", "O", "O", "O", "O", "O", "O", "O", "O", "O", "O", "O", "O", "O", "O", "O", "O", "O", "O", "O", "O", "O", "O", "O", "O", "O", "O", "O", "In", "In", "In", "Al", "Al", "Al", "Ga", "Ga", "Ga", "Al", "Al", "Al", "Ga", "Ga", "Ga", "Ga", "Ga", "Ga", "Ga", "Ga", "Ga", "Ga", "Ga", "Ga"], "cell": [[14.736743, 0.0, 0.0], [0.0, 3.039, 0.0], [5.924479, 0.0, 28.112358]], "positions": [[3.320016, 0.0, 0.948741], [6.801673, 0.0, 5.644317], [10.216977, -0.0, 10.303227], [10.643979, 1.5195, 1.009808], [14.087468, 1.5195, 5.676968], [2.804797, 1.5195, 10.282088], [13.087076, 0.0, 1.005139], [1.778249, 0.0, 5.669544], [5.197899, -0.0, 10.342694], [5.672756, 1.5195, 0.94418], [9.116081, 1.5195, 5.611863], [12.524234, 1.5195, 10.239737], [8.18127, 0.0, 1.21034], [11.62615, 0.0, 5.885539], [15.073658, -0.0, 10.560629], [0.928475, 1.5195, 1.193027], [4.311726, 1.5195, 5.873157], [7.72921, 1.5195, 10.509001], [9.884369, 0.0, 3.45719], [13.325215, 0.0, 8.118305], [17.004167, 0.0, 12.688431], [2.600939, 1.5195, 3.420625], [6.029982, 1.5195, 8.074883], [9.391429, 1.5195, 12.742461], [5.119044, 0.0, 3.604159], [8.567785, 0.0, 8.272513], [11.886663, -0.0, 12.977628], [12.423338, 1.5195, 3.63796], [15.870211, 1.5195, 8.289251], [4.721011, 1.5195, 12.944382], [14.863739, 0.0, 3.626499], [3.559847, 0.0, 8.299239], [7.092305, -0.0, 12.956482], [7.533307, 1.5195, 3.648357], [10.974129, 1.5195, 8.309517], [14.214012, 1.5195, 12.896516], [5.008193, 0.0, 0.005064], [8.465626, 0.0, 4.663078], [11.878957, 0.0, 9.29877], [12.394274, 1.5195, -0.000725], [1.098498, 1.5195, 4.673522], [4.538133, 1.5195, 9.296926], [13.11041, 0.0, 4.625261], [16.542856, 0.0, 9.297825], [5.355677, -0.0, 13.962224], [5.789458, 1.5195, 4.616078], [9.234463, 1.5195, 9.288768], [12.517525, 1.5195, 14.006951], [14.772519, 0.0, 1.744217], [3.440349, 0.0, 6.438718], [6.874015, -0.0, 11.103841], [7.314148, 1.5195, 1.780788], [10.753109, 1.5195, 6.446961], [14.153858, 1.5195, 11.044079], [3.446575, 0.0, 2.817276], [6.89795, 0.0, 7.509176], [10.256077, -0.0, 12.172184], [10.750763, 1.5195, 2.874808], [14.191213, 1.5195, 7.543343], [3.098311, 1.5195, 12.108577], [13.450938, -0.0, 15.061773], [16.863308, 0.0, 19.732786], [5.596589, 0.0, 24.445895], [6.350044, 1.5195, 14.937773], [9.792648, 1.5195, 19.638052], [13.224116, 1.5195, 24.408468], [8.610536, -0.0, 14.938586], [12.066131, 0.0, 19.649006], [15.529082, 0.0, 24.348018], [16.040365, 1.5195, 15.175298], [4.757884, 1.5195, 19.886559], [8.236635, 1.5195, 24.633682], [3.882865, -0.0, 15.243654], [7.326382, 0.0, 19.932819], [10.767045, 0.0, 24.623921], [11.053857, 1.5195, 15.232222], [14.558375, 1.5195, 19.912393], [18.023777, 1.5195, 24.644115], [5.70388, -0.0, 17.360689], [9.145473, 0.0, 22.062625], [12.357157, -0.0, 26.874446], [12.83154, 1.5195, 17.473261], [16.286007, 1.5195, 22.184073], [19.809034, 1.5195, 26.885902], [15.317742, -0.0, 17.768405], [18.755426, 0.0, 22.472316], [7.581581, 0.0, 27.149849], [8.17453, 1.5195, 17.623221], [11.609266, 1.5195, 22.346093], [14.91142, 1.5195, 27.068113], [10.521761, -0.0, 17.667621], [13.972419, 0.0, 22.363764], [17.324668, 0.0, 27.077748], [17.636134, 1.5195, 17.642594], [6.351528, 1.5195, 22.353344], [9.985488, 1.5195, 27.129351], [15.326839, 0.0, 13.95528], [4.036079, 0.0, 18.677272], [7.50897, -0.0, 23.412188], [7.997686, 1.5195, 13.956331], [11.441258, 1.5195, 18.655593], [14.893046, 1.5195, 23.399177], [8.803499, -0.0, 18.670033], [12.256275, 0.0, 23.367481], [15.595242, 0.0, 28.080703], [15.958465, 1.5195, 18.704091], [19.400368, 1.5195, 23.404357], [2.339554, 1.5195, -0.051845], [10.224317, -0.0, 15.823901], [13.710764, 0.0, 20.495038], [17.159051, 0.0, 25.201552], [17.731025, 1.5195, 15.791796], [6.452, 1.5195, 20.501011], [9.941183, 1.5195, 25.264417], [13.698595, -0.0, 16.916372], [17.135411, 0.0, 21.592229], [5.925776, 0.0, 26.299652], [6.554101, 1.5195, 16.783774], [10.00037, 1.5195, 21.483262], [13.249485, 1.5195, 26.290297]]}}, "run_times": ["r²SCAN relaxation of a strained layer in the DFT code (20 atoms): 26 s on 16 vCPUs (AMD EPYC).", "r²SCAN bands and permittivity of a strained layer in the DFT code (20 atoms): 62 s on 16 vCPUs (AMD EPYC).", "r²SCAN, HSE06, dielectric-dependent hybrid and spin–orbit levels of a strained layer in the DFT code (20 atoms): 37 s on 16 vCPUs (AMD EPYC).", "r²SCAN relaxation of a strained layer in the DFT code (20 atoms): 32 s on 16 vCPUs (AMD EPYC).", "r²SCAN bands and permittivity of a strained layer in the DFT code (20 atoms): 239 s on 16 vCPUs (AMD EPYC).", "r²SCAN, HSE06, dielectric-dependent hybrid and spin–orbit levels of a strained layer in the DFT code (20 atoms): 39 s on 16 vCPUs (AMD EPYC).", "r²SCAN relaxation of the superlattice (120 atoms): 55 s on 16 vCPUs (AMD EPYC)."]}